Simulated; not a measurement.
{"formula": "Mg3MnO2(BO3)2", "space_group": "C2/m", "property": "dielectric response", "method": {"name": "r²SCAN+U (U = 1.7 eV on Mn) finite displacements for the vibrations and the Born charges, by forces and Berry phases, and HSE06 perturbation theory for the electronic permittivity, at 0 K, in its magnetic order", "program": "dft", "known_error": "In our tests of this method on magnetic insulators in which HSE06 gave a value, most of them with a U, the electronic permittivity was typically 5% from the measured one (12 crystals, whose mean errors reached 10%), and the static one typically 7% (15, many measured at room temperature, whose mean errors reached 21%)."}, "notes": ["Perturbation theory here doesn't take r²SCAN with spin, so the electronic permittivity is HSE06's, on the same structure.", "The indices and the reflectance, at normal incidence, hold well below the gap and above the vibrations, and the polarisability is by Clausius and Mossotti's relation. A single permittivity is a mean over directions, and the single index and the reflectance follow from the mean electronic permittivity. The principal indices are listed lowest first, and the birefringence is their spread.", "Tensors have x along a and y in the plane of a and b, and a Born tensor is that of the atom at its site's listed position, with a row for each direction of the field. An element's sites are numbered in the structure's order.", "The listed frequencies are harmonic, at Γ and transverse, with each degenerate set given once. Stability away from Γ wasn't calculated.", "The remaining notes are on the crystal's structure and ground state.", "In our tests on oxides, the gap in r²SCAN with a U missed measured ones by 0.5 eV on average, and was about as often too wide as too narrow.", "r²SCAN+U can choose the wrong magnetic order, or give one to a crystal that really has none."], "caution": "The crystal's structure or ground state is in some doubt; see the notes after the results.", "values": {"static_permittivity": 9.93, "electronic_permittivity": 3.85, "ionic_permittivity": 6.08, "refractive_index": 1.96, "principal_refractive_indices": [1.809, 1.969, 2.099], "birefringence": 0.29, "reflectance_below_the_gap": 0.106, "electronic_polarisability_Å3_per_formula_unit": 15.2, "static_permittivity_tensor": [[9.17, 0, 0.27], [0, 12.7, 0], [0.27, 0, 7.92]], "electronic_permittivity_tensor": [[3.43, 0, 0.26], [0, 4.41, 0], [0.26, 0, 3.72]], "born_charges_e": [{"site": "Mg1", "mean": 1.93, "tensor": [[1.07, 0, -0.3], [0, 1.95, 0], [-0.46, 0, 2.78]]}, {"site": "Mg2", "mean": 2.32, "tensor": [[2.6, 0, 0.19], [0, 1.99, 0], [-0.17, 0, 2.37]]}, {"site": "Mn", "mean": 3.63, "tensor": [[1.84, 0, 0.81], [0, 6.23, 0], [0.56, 0, 2.82]]}, {"site": "B", "mean": 2.07, "tensor": [[2.88, 0, -0.61], [0, 0.87, 0], [0.84, 0, 2.47]]}, {"site": "O1", "mean": -1.82, "tensor": [[-1.04, 0, 0.16], [0, -3.18, 0], [0.33, 0, -1.25]]}, {"site": "O2", "mean": -1.79, "tensor": [[-2.12, 0, 0.61], [0, -1.27, 0], [0.2, 0, -1.98]]}, {"site": "O3", "mean": -1.97, "tensor": [[-1.81, 0, -0.33], [0, -1.42, 0], [-0.64, 0, -2.69]]}, {"site": "O4", "mean": -1.58, "tensor": [[-1.96, 0, -0.28], [0, -1.07, 0], [-0.61, 0, -1.72]]}], "infrared_active_frequencies_cm-1": [96, 177, 228, 257, 260, 294, 315, 377, 394, 411, 420, 425, 443, 519, 583, 655, 675, 700, 920, 1142, 1432], "permittivity_that_each_adds": [0.5, 0.06, 0.31, 0.08, 0.01, 0.76, 0.03, 0.29, 1.64, 0.15, 0.24, 0.95, 0.18, 0.27, 0.04, 0.01, 0.0, 0.14, 0.07, 0.2, 0.14], "other_optical_frequencies_cm-1": [164, 180, 284, 305, 322, 323, 362, 414, 428, 448, 451, 595, 649, 656, 701, 937, 1248, 1449], "highest_polar_longitudinal_frequency_cm-1": 1519}, "structure": {"cell": {"a": 16.804, "b": 3.001, "c": 5.189, "beta": 90.85}, "sites": [["Mg", "2a", 0, 0, 0], ["Mg", "4i", 0.1839, 0, 0.3351], ["Mn", "2d", 0, 0.5, 0.5], ["B", "4i", 0.352, 0, 0.1626], ["O", "4i", 0.0567, 0, 0.3537], ["O", "4i", 0.3088, 0, 0.3815], ["O", "4i", 0.3244, 0, 0.92], ["O", "4i", 0.4376, 0, 0.1851]], "relaxed_in": "r²SCAN+U (U = 1.7 eV on Mn)", "starting_structure": "a guess, made by putting other elements into another crystal's structure, and relaxing or resizing it with learned potentials"}, "ground_state": {"method": "r²SCAN+U", "program": "dft", "energy_above_hull_meV_per_atom": 0, "magnetic_order": "ferromagnetic", "kind_of_order_is_decided_in_this_method": false}, "notes_on_the_results": {"notes": ["Of the 6.08 that the ions add to the mean permittivity, 1.64 comes from the vibration at 394 cm⁻¹ (kinetic energy 43% O and 41% Mg), 0.95 from that at 425 cm⁻¹ (63% Mg and 32% O) and 0.76 from that at 294 cm⁻¹ (63% Mg and 29% O). The lowest vibration that adds 0.1 or more is at 96 cm⁻¹ (45% O, 32% Mg and 21% Mn), and adds 0.50. The polar vibrations' mean frequency, weighted by what each adds and taken over inverse squares, is 252 cm⁻¹.", "The lowest optical vibration's kinetic energy is 45% O, 32% Mg and 21% Mn, and the highest one's 74% B and 25% O.", "The structure's symmetry forbids piezoelectricity.", "For comparison, the crystal was relaxed again and calculated wholly in PBEsol, with a U of 3.9 eV on Mn. Its volume there is 0.7% larger. Its gap on the k-mesh is then 1.31 eV. That gives a mean electronic permittivity of 4.73 and a static one of 10.5, with the lowest vibration at 92 cm⁻¹. That relaxation, and any run in PBEsol with phonons or Berry phases, count in this record's times, but not in its values.", "The remaining notes are on the crystal's structure and ground state.", "The magnetic order is undecided, since the lowest states are too close to rank with confidence.", "The gap depends on the order: in r²SCAN+U and on the same k-points, another state, with opposed spins and no net moment, has a gap that is 0.05 eV wider."]}, "run_times": {"this_property": ["r²SCAN+U finite-difference Γ-point phonons with their ground state (14 atoms, 120 k-points, spin-polarised): 2.2 min on 16 vCPUs (AMD EPYC).", "r²SCAN+U single point with Berry-phase polarisation, 29 runs (14 atoms, 600 k-points, spin-polarised): 19 to 55 s each on 16 vCPUs, summing to 17 min.", "HSE06 single point (14 atoms, 36 k-points, spin-polarised): 19 s on 16 vCPUs (AMD EPYC).", "HSE06 DFPT permittivity and Born charges with their ground state (14 atoms, 36 k-points, further k-points of its own for the field's response, spin-polarised): 3.4 min on 16 vCPUs (AMD EPYC).", "PBEsol+U single point (14 atoms, 80 k-points, spin-polarised): 8 s on 4 vCPUs (AMD EPYC).", "PBEsol+U single point (14 atoms, 288 k-points, spin-polarised): 9 s on 16 vCPUs (AMD EPYC).", "PBEsol+U relaxation (14 atoms, 80 k-points, spin-polarised, 6 steps): 10 s on 16 vCPUs (AMD EPYC).", "PBEsol+U single point with band energies, 2 runs (14 atoms, 288 k-points, spin-polarised): 10 s (bands at 36 k-points) and 13 s (bands at 137 k-points) on 16 vCPUs (AMD EPYC).", "PBEsol+U DFPT Γ-point phonons, permittivity and Born charges with their ground state (14 atoms, 160 k-points, further k-points of its own for the field's response, spin-polarised): 76 s on 16 vCPUs (AMD EPYC).", "Together these used 6.6 vCPU-hours."]}}